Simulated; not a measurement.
{"formula": "MgTi4Se8", "space_group": "R-3m", "property": "Bader charges", "method": {"name": "r²SCAN, with Bader's analysis of the density", "program": "our DFT code", "known_error": "In our tests on over 100 crystals, our DFT code's and VASP's mean charges of an element differed by 0.01 e in the median, and by about 0.3 e at most, in perchlorates, where our DFT code's match a calculation with all the electrons."}, "notes": ["Sites are numbered by element in the order of the structure's list, and are given only where an element's atoms differ by 0.05 e or more.", "A Bader charge is not an oxidation state: in a salt it's usually smaller, and in an alloy it also counts how the atoms share the space.", "Our own script averages the atoms' charges, and gives any maximum of the density on a bond between two like atoms of a non-metal or metalloid to those atoms.", "Electrons between the atoms, as in an electride, count as an atom's unless the density has a maximum there.", "The remaining notes are on the crystal's structure and ground state.", "Without a U, r²SCAN can turn an insulating sulfide or selenide with moments into a metal, as r²SCAN did GaV₄S₈ in our tests, though most such metals had no gap in HSE06 either.", "r²SCAN can give a metal moments that are too large, or that the real one lacks, and can choose the wrong order."], "structure": {"cell": {"a": 7.2, "c": 19.447}, "sites": [["Mg", "3a", 0, 0, 0], ["Ti", "3b", 0, 0, 0.5], ["Ti", "9d", 0.5, 0, 0.5], ["Se", "6c", 0, 0, 0.2437], ["Se", "18h", 0.1662, 0.8338, 0.5789]], "relaxed_in": "r²SCAN", "starting_structure": "a calculated one, made by putting other elements into a structure from the Materials Project or the Crystallography Open Database and relaxing it with the learned potential PET-OMat"}, "values": {"mean_charges_e": {"Mg": 1.69, "Ti": 1.68, "Se": -1.05}, "charges_of_unlike_sites_e": {"Se1": -0.92, "Se2": -1.1}, "mean_basin_volumes_Å3": {"Mg": 6.1, "Ti": 9.9, "Se": 30.7}}, "ground_state": {"method": "r²SCAN", "program": "our DFT code", "energy_above_hull_meV_per_atom": 20, "magnetic_order": "ferromagnetic"}, "notes_on_the_results": {"notes": ["The remaining notes are on the crystal's structure and ground state.", "Another structure of this formula, one from Alexandria in space group C2/m, lies 17 meV per atom below the crystal."]}, "run_times": {"this_property": ["Our DFT code, r²SCAN single point with Bader charges (13 atoms, 400 k-points, spin-polarised): 66 s on 16 vCPUs (Intel Xeon)."]}}